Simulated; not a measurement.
{"formula": "KTlBa2I6", "space_group": "R3", "property": "orbital make-up of the electronic states", "method": {"name": "r²SCAN+rVV10, with Löwdin's projections of the states", "program": "our DFT code", "known_error": "In our tests on 61 crystals, our DFT code and VASP agreed within 0.05 eV on a centre and 1 point on a share nine times in ten, but another choice of orbitals often changes a share by 10 to 60% of itself, and typically moves a centre by 0.1 eV, or by 0.3 for an early metal's d and 0.7 for a metal's p."}, "notes": ["Our DFT code projects the states on free atoms' orbitals, made orthogonal by Löwdin's method, and our own script averages over energy, so counts and shares are approximate.", "A shell's centre is the mean energy of the middle 80% of its filled states, over all its element's atoms, and its marks are the means around their 10% and 90% points. Its count includes its share of the bonds, so a formally empty shell has one too.", "Energies are from the valence-band top, and states are counted down to −17 eV. A shell may have gaps between its marks, so its centre is a mean and needn't be a level. Weight in a distant band can pull a mark far out, and the centre too.", "The shares of the highest filled and the lowest empty state are means over any states that are degenerate with them. Those within 0.3 eV can differ, since a flatter band nearby can outweigh that state.", "The rest of the states lies in shells that aren't named, such as most elements' outer s, or in no orbital, as between the atoms. Most metals' empty p shells aren't projected on, so their neighbours' counts and shares take in part of that weight.", "The empty d shell of Ba is projected on for the shares, and not for the counts.", "The d shell of Ba is wide enough to take in part of the neighbours' states, so its weight in the filled states can be too high.", "These states are calculated without spin–orbit coupling, which would split Ba 5p, I 5p and Tl 6p.", "The remaining notes are on the crystal's structure and ground state.", "Without spin–orbit coupling, the gap in r²SCAN+rVV10 of a halide of Tl or Pb is typically about 10% too narrow.", "With spin–orbit coupling a gap in r²SCAN+rVV10 is usually too narrow, so it needn't be nearer the real one than the gap without."], "values": {"filled_shells": {"K 3p": {"electrons_per_atom": 6.0, "centre_eV": -12.7, "lower_mark_eV": -12.8, "upper_mark_eV": -12.5}, "Tl 6s": {"electrons_per_atom": 2.0, "centre_eV": -3.56, "lower_mark_eV": -4.3, "upper_mark_eV": -0.1}, "Tl 6p": {"electrons_per_atom": 0.9, "centre_eV": null, "lower_mark_eV": null, "upper_mark_eV": -1.0}, "Ba 5p": {"electrons_per_atom": 6.0, "centre_eV": -12.32, "lower_mark_eV": -12.5, "upper_mark_eV": -11.3}, "I 5p": {"electrons_per_atom": 5.7, "centre_eV": -1.1, "lower_mark_eV": -1.8, "upper_mark_eV": -0.5}}, "shares_within_0.3_eV_of_the_valence_band_top_percent": {"I 5p": 75, "Tl 6s": 21, "Ba 5d": 3, "the rest": 1}, "shares_within_0.3_eV_of_the_conduction_band_bottom_percent": {"Ba 5d": 46, "Tl 6p": 31, "I 5p": 6, "the rest": 18}, "shares_of_the_highest_filled_state_percent": {"I 5p": 76, "Tl 6s": 20, "Ba 5d": 2, "the rest": 2}, "shares_of_the_lowest_empty_state_percent": {"Tl 6p": 54, "Ba 5d": 11, "I 5p": 8, "the rest": 27}}, "structure": {"cell": {"a": 8.823, "c": 22.52}, "sites": [["K", "3a", 0, 0, 0], ["Tl", "3a", 0, 0, 0.4993], ["Ba", "3a", 0, 0, 0.2944], ["Ba", "3a", 0, 0, 0.7939], ["I", "9b", 0.0091, 0.3015, 0.8942], ["I", "9b", 0.0057, 0.7059, 0.3952]], "relaxed_in": "r²SCAN+rVV10", "starting_structure": "a calculated one from the Alexandria database"}, "ground_state": {"method": "r²SCAN+rVV10", "program": "our DFT code", "energy_above_hull_meV_per_atom": 80, "magnetic_order": "none"}, "notes_on_the_results": {"notes": ["Part of Tl 6p lies far down, among the s bands, which pull its lower mark down to −11.4 eV, and can pull its centre too, which comes out at −2.95 eV, so neither is given as a value.", "The highest energy at which K 3p holds most of the states is −12.67 eV, and the next band begins 0.10 eV above that. The highest energy at which Ba 5p holds most of the states is −12.22 eV, and the next band begins 0.75 eV above that."]}, "run_times": {"this_property": ["Our DFT code, r²SCAN+rVV10 single point with density of states, 2 runs (10 atoms, 4×4×4 k-mesh, 8×8×8 k-mesh for the density of states): 54 s to 1.7 min each on 16 vCPUs (Intel Xeon).", "Of these, the runs added for the analysis of the shells (methods run: r²SCAN+rVV10) used 27 vCPU-minutes.", "Of these, the runs added for the analysis of the band edges (methods run: r²SCAN+rVV10) used 14 vCPU-minutes.", "A calculation may also rest on runs that weren't added for it."]}}